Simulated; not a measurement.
{"formula": "Mg5NbRh6", "space_group": "Cmmm", "property": "optical response and colour of a metal", "method": {"name": "r²SCAN", "program": "dft", "known_error": "In our tests on 21 metals, its reflectance near 633 nm missed the measured one by 4 percentage points in the median, but by 19 to 28 in copper, TiN and AuAl₂, and in an earlier test by 38 in VN."}, "notes": ["The spectrum is that of independent particles, without local fields or spin–orbit coupling. The free electrons' damping isn't calculated, but taken as 0.1 eV. The transitions between bands are smeared by 0.1 eV, and their lifetimes, which would smooth peaks and dips, are left out.", "A reflectance is a flat surface's at normal incidence, and the colour is that of its mirror reflection in daylight. They and ε are means over polarisations. The film is free-standing and has that mean ε, and the sunlight is AM1.5G. The sphere is far smaller than the wavelength, and a value for a range is a mean over photon energy.", "The lowest plasmon is taken as the first energy at which ε₁ rises through zero with an ε₂ under 2, or under 5 if that zero is sharp. The strongest peak of energy loss can lie far higher. Over 8 eV ε₁ often grazes zero, so the plasmon can be many eV wide, and another zero could have counted. Its energy hasn't been tested against measurement."], "structure": {"cell": {"a": 4.389, "b": 13.101, "c": 6.227}, "sites": [["Mg", "2a", 0, 0, 0], ["Mg", "4i", 0, 0.3331, 0], ["Mg", "4j", 0, 0.3292, 0.5], ["Nb", "2d", 0, 0, 0.5], ["Rh", "4l", 0, 0.5, 0.2567], ["Rh", "8n", 0, 0.1623, 0.2529]], "relaxed_in": "r²SCAN", "starting_structure": "a calculated one from the Alexandria database"}, "values": {"unscreened_plasma_energy_of_free_electrons_eV": 4.88, "least_unscreened_plasma_energy_over_polarisations_eV": 4.6, "polarisation_of_plasmon_and_onset": "along a", "lowest_plasmon_eV": 14.92, "interband_onset_eV": null, "reflectance_percent": {"450 nm": 54, "550 nm": 55, "633 nm": 55, "650 nm": 55}, "permittivity_at_633_nm": {"ε1": 0.23, "ε2": 21}, "interband_ε2": {"0.5 eV": 63, "0.75 eV": 39, "1 eV": 24, "1.25 eV": 21, "1.5 eV": 21, "2 eV": 21, "3 eV": 15, "5 eV": 7.5}, "colour_CIELAB": {"L*": 79, "a*": 0, "b*": 1, "C*": 1}, "sunlight_absorbed_by_an_opaque_piece_percent": 40, "daylight_through_a_10_nm_film_percent": 22, "width_of_hyperbolic_range_eV": 0.0, "absorption_of_a_small_sphere_in_water_um2_per_um3": {"400 to 700 nm": 15, "700 to 1350 nm": 6.1}, "mean_interband_ε2_from_800_to_2500_nm": 31}, "ground_state": {"method": "r²SCAN", "program": "dft", "energy_above_hull_meV_per_atom": 0, "magnetic_order": "none"}, "notes_on_the_results": {"notes": ["The free electrons' plasma energy is 4.88 eV (5.2 along a, 4.8 along b and 4.6 along c). The plasmon is given for light polarised along a, where the crystal conducts best. That polarisation's ε₁ first rises through zero at 7.96 eV, but with an ε₂ of 2.5 that is too damped to count as a plasmon. With such a loss a zero counts only if its width is under a fifth of its energy, and this one's width is 7.54 eV. The lowest zero that is sharp, or has little loss, is the plasmon at 14.92 eV.", "For light polarised along a, the ε₂ of the transitions between bands is already over 1 at 0.3 eV, the lowest energy that is looked at, so no onset is given. A clear window, in which it stays under 1 just above the plasmon, is looked for only where the plasmon lies under 5 eV.", "At 633 nm, by axis, ε is −1.2 + 19i along a, −0.70 + 23i along b and 2.6 + 22i along c. Depending on the polarisation, it reflects 54% along a, 56% along b and 53% along c, a contrast of 3 points.", "The absorption of a small sphere of it in water has no strong, clear peak between 0.5 and 5 eV, but rises to 70 μm² per μm³ by 5 eV. The sphere's plasmon needs ε₁ near −3.5 and a small ε₂.", "From 1.41 eV to 2.18 eV, ε₁ is negative for one polarisation and positive for another. But to count as hyperbolic it has to be larger in size than ε₂ in both, and no such range is 0.05 eV wide. Within that stretch it comes nearest at 1.58 eV, where ε is −2.7 + 23i along a, 2.6 + 23i along b and −0.31 + 19i along c."]}, "run_times": {"this_property": ["r²SCAN single point with independent-particle optics (12 atoms, 320 k-points, 80-point k-mesh for the optics, 174 bands, k·p interpolation between the k-points): 91 s on 4 vCPUs (AMD EPYC)."]}}